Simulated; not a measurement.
{"material": "Im-3m Ta(100) on P4₂/mnm IrO₂(110)", "family": "joints between two conductors", "design": {"substrate": "IrO2", "film": "Ta", "fit": 1}, "method": "One abrupt interface between two stoichiometric slabs in vacuum, at 0 K, with the film strained to the substrate. Indices are on the axes of each space group's standard setting. Each crystal was relaxed beforehand in r²SCAN+rVV10 in VASP. The learned potential PET-MAD ranked its faces and endings, and with D3 chose the arrangement, and but for magnetic metals and some other magnets set the film's thinning and inner displacements and each slab's far face, which DFT holds as they are. r²SCAN+rVV10 in our DFT code (PAW, 480 eV, dipole correction) relaxed up to 6 Å on each side of the interface, and the same atoms of each slab alone, for up to three pairs of endings. The values are those of the pair with the highest work of separation less the cost of its two cuts, which is the potential's less what the bare slabs gain in DFT.", "check_against_measurements": {"summary": "The works were compared with published values for 30 pairs. The 6 pairs of solid elements, whose values rest on estimated surface energies, were 0.27 J/m² off (root mean square), but the 24 of a metal on a carbide, nitride or boride, mostly measured as liquid drops and then raised by 28% (the median by which the solid metals' calculated surface energies exceed their liquids' measured surface tensions), were 1.3 J/m² too high on average, and their differences hardly beat predicting none (1.15 against 1.26 J/m²). The work functions of 41 faces, nearly all of elements, were 0.31 eV off, and 0.11 eV too low on average. Works between other compounds, and the distance, are unchecked. About a fifth of the library was added after this comparison: most of its magnets, ordered alloys and semimetals, every crystal of over 24 atoms, and those with Pr, Nd or a noble gas.", "properties": {"work of separation": {"bar": "missed, with an error in a change of 1.18 J/m², against a bar of 0.45 and 1.44 for predicting no change", "least_change_taken_as_resolved": "1.45 J/m²"}, "contact potential": {"bar": "missed, with an error in a change of 0.41 eV, against a bar of 0.30 and 0.82 for predicting no change", "least_change_taken_as_resolved": "0.45 eV"}}}, "warnings": ["Nothing tests how far the two crystals would react in time, or whether this interface could be grown. Other faces, endings or oxygen contents can give very different values."], "substrate": {"formula": "IrO2", "space_group": "P4_2/mnm", "lattice_lengths_A": [4.47, 4.47, 3.159], "face": "(110)", "cells_in_the_ending": 1, "outer_planes_before_relaxing": "O, Ir₂O₂ at 1.2 Å, O at 2.4 Å", "on_the_relaxed_bare_face": "each element's outermost atom lies at a depth of 0.0 Å for O and 1.2 Å for Ir", "bare_work_function_eV": 6.03}, "film": {"formula": "Ta", "space_group": "Im-3m", "lattice_lengths_A": [3.294, 3.294, 3.294], "face": "(100)", "cells_in_the_ending": 1, "outer_planes_before_relaxing": "Ta, Ta at 1.6 Å", "note": "The lattice lengths are the unstrained crystal's, and the bare levels the strained film's.", "bare_work_function_eV": 4.35}, "fit": "2 cells of Ta(100) on 1 of IrO₂(110), with [001] along [001], in 20.0 Å² and 38 atoms; the film is strained by −4.0% and −4.1% in the plane and +5.3% along its normal", "values": {"work_of_separation_J_per_m2": 5.58, "shortest_distance_across_A": 2.11, "contact_potential_eV": -1.68}, "standard_errors": {}, "definitions": {"work_of_separation_J_per_m2": "The energy to part the interface into two relaxed slabs, with the film still strained.", "shortest_distance_across_A": "The shortest distance between an atom of the substrate and one of the film.", "contact_potential_eV": "The film's work function less the substrate's, on the bare faces that join."}, "search": ["the learned potential PET-MAD, with D3's dispersion, relaxed 32 placings, and has a work of separation of 5.86 J/m² for this one", "IrO₂ ends, before relaxing and in one cell of its face, in O, Ir₂O₂ at 1.2 Å, O at 2.4 Å"], "other_endings": [], "bonding": "shortest distance across 2.11 Å (Ta–O, the film's atom first); contacts within 1.17 times their covalent radii and 0.7 Å of both atoms' shortest: Ta–O 35.1 per nm² at 2.11–2.43 Å, Ta–Ir 10.0 per nm² at 2.74–2.75 Å", "structure": {"cell_A": [[3.159, 0.0, 0.0], [0.0, 6.322, 0.0], [0.0, 0.0, 38.4]], "symbols": "O Ir Ir O O O O Ir Ir O O O O Ir Ir O O O O Ir Ir O O O Ta Ta Ta Ta Ta Ta Ta Ta Ta Ta Ta Ta Ta Ta", "substrate_atoms": 24, "positions_from_the_learned_potential_A": [[3.16, 0.02, 7.68], [3.16, 3.18, 8.91], [1.58, 0.02, 8.82], [1.58, 1.98, 8.79], [1.58, 4.38, 8.78], [3.16, 0.01, 10.08], [3.16, 3.14, 10.83], [0.0, 6.32, 12.02], [1.58, 3.16, 12.02], [1.58, 5.11, 12.01], [1.58, 1.21, 12.02], [0.0, 3.16, 13.24], [0.0, 0.0, 13.99], [0.0, 3.16, 15.18], [1.58, 6.32, 15.22], [1.58, 1.94, 15.21], [1.58, 4.37, 15.21], [3.16, 6.31, 16.45], [0.01, 3.13, 17.16], [3.14, 6.31, 18.47], [1.59, 3.15, 18.34], [1.57, 5.1, 18.38], [1.57, 1.2, 18.39], [0.03, 3.18, 19.82], [1.53, 1.57, 30.72], [3.11, 6.31, 29.14], [1.53, 1.57, 27.4], [3.11, 6.31, 25.65], [1.53, 1.58, 23.93], [3.11, 6.31, 22.26], [1.52, 1.44, 20.47], [1.53, 4.74, 30.72], [3.11, 3.15, 29.14], [1.53, 4.73, 27.4], [3.11, 3.15, 25.65], [1.53, 4.72, 23.93], [3.11, 3.15, 22.23], [1.52, 4.85, 20.46]], "relaxed_positions_A": [[3.16, 0.02, 7.68], [3.16, 3.18, 8.91], [1.58, 0.02, 8.82], [1.58, 1.98, 8.79], [1.58, 4.38, 8.78], [3.16, 0.01, 10.08], [3.16, 3.14, 10.83], [0.0, 6.32, 12.02], [1.58, 3.16, 12.02], [1.58, 5.11, 12.01], [1.58, 1.21, 12.02], [0.0, 3.16, 13.24], [0.0, 0.0, 13.99], [-0.0, 3.16, 15.18], [1.58, 6.32, 15.22], [1.58, 1.94, 15.2], [1.58, 4.37, 15.21], [3.16, 6.32, 16.47], [-0.0, 3.13, 17.14], [3.15, 6.31, 18.52], [1.58, 3.15, 18.31], [1.57, 5.11, 18.4], [1.57, 1.2, 18.41], [0.0, 3.17, 19.86], [1.55, 1.58, 30.77], [3.13, 6.32, 29.18], [1.55, 1.57, 27.45], [3.13, 6.32, 25.7], [1.55, 1.58, 23.97], [3.13, 6.31, 22.28], [1.55, 1.49, 20.5], [1.55, 4.74, 30.77], [3.13, 3.15, 29.18], [1.55, 4.73, 27.45], [3.13, 3.16, 25.7], [1.55, 4.73, 23.97], [3.13, 3.16, 22.3], [1.55, 4.81, 20.5]], "largest_force_eV_per_A": 0.062}, "run_times": ["structure search with the learned potential PET-MAD and D3 (38 atoms): 91 s on 16 vCPUs (Intel Xeon).", "r²SCAN+rVV10 relaxation of a slab in our DFT code, 3 runs (14 to 38 atoms): 39 to 108 s each on 16 vCPUs (AMD EPYC).", "r²SCAN+rVV10 single point of a slab in our DFT code, 3 runs (14 to 38 atoms): 10 to 53 s each on 16 vCPUs (AMD EPYC)."]}